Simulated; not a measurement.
{"material": "amorphous Ta₅₄Nb₂₁Zr₁₅Hf₁₀ oxide", "nominal_atomic_percent": {"Hf": 2.96, "Nb": 6.22, "O": 70.37, "Ta": 16.0, "Zr": 4.44}, "how_its_cells_were_made": "The learned potential PET-MAD-S 1.6 cooled 6 melts of about 99 atoms (starting temperature 3800 to 4400 K) at 84 to 96 K/ps, with its pressure corrected to DFT's, to 45% of their starting temperature, and then to 300 K in a few ps. VASP, in r²SCAN+rVV10 without spin, then relaxed each glass's atoms and volume at 0 K. Springs kept the hot anions from pairing. So fast a quench leaves more disorder than a real glass has, and the composition may really crystallise or unmix.", "cell": "Number 6 of 6. One cell's values scatter about the glass's.", "atoms_in_the_cell": {"Hf": 3, "Nb": 6, "O": 69, "Ta": 16, "Zr": 4}, "structure": {"method": "A learned potential's quench, last relaxed in r²SCAN+rVV10 by our DFT code.", "cubic_cell_side_angstrom": 10.922, "positions_angstrom": {"Hf": [[6.06, 9.85, 6.4], [8.53, 3.25, 10.58], [7.41, 9.14, 3.44]], "Nb": [[7.07, 1.87, 7.48], [6.0, 2.74, 4.57], [2.07, 3.36, 4.52], [10.51, 8.11, 2.58], [0.78, 2.41, 10.39], [0.05, 10.22, 8.6]], "O": [[10.23, 0.56, 7.15], [2.0, 3.82, 10.9], [8.54, 8.72, 1.51], [4.41, 3.03, 0.5], [10.17, 7.2, 4.48], [1.2, 8.94, 9.32], [7.9, 9.34, 5.54], [4.48, 5.73, 6.39], [3.01, 5.21, 8.39], [1.31, 7.71, 2.92], [1.13, 5.03, 4.12], [8.43, 2.74, 6.14], [3.36, 2.39, 8.11], [8.56, 2.65, 8.63], [1.18, 0.91, 9.14], [6.89, 7.2, 3.7], [0.71, 6.2, 9.53], [0.09, 2.87, 5.3], [2.87, 8.53, 4.87], [4.86, 0.39, 0.73], [5.83, 1.56, 8.99], [6.33, 1.21, 5.65], [5.62, 8.84, 8.28], [6.79, 10.15, 10.44], [5.77, 3.3, 6.94], [5.01, 5.48, 0.84], [2.91, 3.88, 2.81], [9.31, 4.48, 4.11], [9.03, 7.3, 9.87], [4.14, 6.61, 3.49], [10.04, 1.8, 10.74], [9.27, 0.76, 4.8], [2.9, 10.47, 2.89], [0.57, 9.76, 4.93], [10.58, 1.89, 2.75], [6.55, 3.78, 10.1], [2.03, 4.08, 6.43], [2.74, 8.96, 0.77], [3.91, 3.23, 5.26], [3.73, 10.5, 9.52], [8.17, 5.29, 0.21], [5.68, 7.76, 6.15], [0.22, 7.78, 0.55], [4.37, 10.91, 6.81], [0.57, 3.45, 8.6], [4.97, 2.01, 3.25], [5.75, 5.92, 8.76], [5.02, 8.92, 1.85], [1.79, 10.32, 7.18], [10.29, 4.87, 6.93], [6.15, 4.66, 4.54], [6.97, 10.82, 2.55], [5.53, 9.7, 4.39], [7.41, 1.99, 0.72], [2.49, 6.25, 0.9], [1.92, 1.6, 4.06], [7.41, 0.08, 7.54], [9.52, 10.0, 9.74], [1.66, 1.37, 0.9], [3.85, 7.6, 9.78], [10.48, 8.98, 7.14], [0.25, 10.0, 2.01], [1.02, 6.67, 6.52], [6.57, 7.65, 10.72], [3.01, 8.02, 7.41], [7.57, 2.57, 3.51], [10.37, 4.24, 10.86], [9.83, 6.37, 1.96], [9.41, 9.35, 3.69]], "Ta": [[10.05, 6.16, 0.09], [5.73, 1.87, 10.83], [1.14, 5.27, 7.92], [3.14, 0.46, 8.07], [4.66, 7.26, 7.84], [9.73, 10.06, 5.58], [2.04, 7.7, 10.58], [6.34, 5.68, 10.52], [10.53, 5.51, 5.06], [5.53, 6.42, 4.67], [3.94, 3.95, 7.09], [9.39, 2.5, 4.05], [1.24, 0.53, 2.49], [8.16, 8.89, 10.64], [3.3, 4.5, 1.12], [1.62, 8.58, 6.18]], "Zr": [[10.16, 2.65, 7.16], [3.23, 8.34, 2.83], [4.95, 9.27, 10.7], [5.05, 0.04, 2.78]]}}, "density": {"method": "The volume that VASP's r²SCAN+rVV10 gave after the learned potential's quench.", "known_error": "It was 4% from the measured density (root mean square) in 45 oxide glasses and dense films.", "g_per_cm3": 6.95}, "thermal_conductivity": {"method": "Calculated by the harmonic theory of Allen and Feldman, in r²SCAN+rVV10 without spin, by our plane-wave PAW DFT code. That relaxed the cell's atoms again at its volume, to 0.003 eV/Å, and found its force constants by perturbation theory, at 500 eV and Γ. They were interpolated to 4×4×4 wavevectors, with the long-ranged forces of the Born charges. A mode's diffusivity sums its couplings to the others by the heat flux, and we gave that sum's delta function a Gaussian's standard deviation of 1.2 meV, which is four spacings of the lower half of the modes. The modes have Bose–Einstein statistics, and the structure is frozen at every temperature. Anharmonicity, the long free paths of sound waves, any electrons' heat and a film's interfaces are left out.", "known_error": "It usually reads low, and it failed its check on films. For about 55 bulk oxide glasses at room temperature, it gave a median 0.8 of the measured value, and 0.65 to 1.1 for eight in ten. About a quarter of those were measured as diffusivities, which we multiplied by our own heat capacities. For 19 oxide and nitride films the median was 0.8 too, but that range was 0.5 to 1.6, and it predicted the changes between one laboratory's films no better than assuming none. In–Zn and In–Ga–Zn oxides read 0.45 to 0.75, and no oxide of Hf or Zr could be checked. Other temperatures are nearly unchecked, and the cold values can be much lower still, as Si₃N₄'s was at 100 K.", "cautions": ["Some of these results are doubtful; see the notes after them."], "at_300_k_w_per_m_k": 0.743, "along_x_y_and_z_at_300_k_w_per_m_k": [0.747, 0.794, 0.687], "by_temperature_w_per_m_k": {"100 K": 0.375, "150 K": 0.514, "200 K": 0.615, "250 K": 0.689, "300 K": 0.743, "400 K": 0.813, "500 K": 0.853, "600 K": 0.878}, "notes_on_the_results": {"cautions": ["In this cell, some interpolated modes away from Γ are imaginary, and are left out."]}}, "dielectric_response": {"method": "Perturbation theory in r²SCAN+rVV10 by our DFT code, on a shifted 2×2×2 mesh, with the ions' part from the harmonic modes at Γ. One soft mode can dominate that part in a cell.", "known_error": "These weren't themselves checked against measurements. In 356 oxide cells both constants were a median 2% above those of a method in VASP, whose static constant erred by about 25% against measured oxides. That one was 1.6 to 1.8 times too high for five of nine films with much La or Zr, and only 0.4 to 0.6 of the four highest measured constants, those of Nb₂O₅, SrTa₂O₆, LaLuO₃ and a bismuth borate.", "electronic_dielectric_constant": 4.52, "static_dielectric_constant": 19.9, "mean_born_charges_e": {"Hf": 5.13, "Nb": 6.31, "O": -2.49, "Ta": 6.06, "Zr": 5.47}}, "run_times": ["r²SCAN+rVV10 relaxation, perturbation theory with a field and Allen–Feldman sums in our DFT code (98 atoms): 487 s on 16 vCPUs (AMD EPYC)."]}